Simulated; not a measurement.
{"formula": "CeU3Np2S6", "space_group": "C2/m", "property": "band gap", "method": {"name": "HSE06, without phonons or spin–orbit coupling", "program": "dft", "known_error": "In our tests HSE06 left no gap in two magnets that are measured to have one of about 1 eV or more."}, "notes": ["The calculation keeps the crystal's symmetry, so it could miss a gap that needs orbitals or charges to order, or atoms to pair.", "The remaining notes are on the crystal's structure and ground state.", "r²SCAN leaves the 4f electron of trivalent Ce at the Fermi level, which can make an insulator a metal. A partly filled 4f shell has several states in r²SCAN, and a calculation can end in one that is up to 0.1 eV per atom above the lowest.", "A partly filled 5f shell has several states in r²SCAN, and a calculation can end in one that is up to 0.1 eV per atom above the lowest, with another gap and another ranking of the magnetic orders. In our tests, r²SCAN's volumes for metals with moments on uranium, plutonium or americium ran from 6% too small to 15% too large.", "The ground state's moments on uranium and neptunium are the spins alone, without the orbital moments that spin–orbit coupling brings. The real moments on uranium and neptunium, and their order, may be quite different, and in many such metals they vanish.", "DFT can miss strong correlation in the 5f bands of uranium and neptunium, so the real states at the Fermi level may be quite different.", "r²SCAN can give a metal moments that are too large, or that the real one lacks, and can choose the wrong order."], "caution": "The crystal's structure or ground state is in some doubt; see the notes after the results.", "structure": {"cell": {"a": 6.791, "b": 11.771, "c": 7.101, "beta": 108.99}, "sites": [["Ce", "2a", 0, 0, 0], ["U", "2d", 0, 0.5, 0.5], ["U", "4h", 0, 0.1651, 0.5], ["Np", "4g", 0, 0.3336, 0], ["S", "4i", 0.2503, 0, 0.7465], ["S", "8j", 0.2444, 0.3314, 0.7456]], "relaxed_in": "r²SCAN", "starting_structure": "a calculated one from the Alexandria database"}, "values": {"band_gap_eV": 0.0}, "ground_state": {"method": "r²SCAN", "program": "dft", "energy_above_hull_meV_per_atom": 6, "band_gap_eV": 0.0, "band_gap_with_spin_orbit_eV": 0.0, "magnetic_order": "ferrimagnetic", "kind_of_order_is_decided_in_this_method": false}, "notes_on_the_results": {"notes": ["Neither spin has a gap at the Fermi level in HSE06.", "The remaining notes are on the crystal's structure and ground state.", "The magnetic order is undecided, since the states that were compared may fill their orbitals differently.", "An earlier run with moments ended about 21 meV per atom below the ground state that is given, in a state of the electrons that the final runs didn't find again. So the crystal's energy is probably too high by about that, and the differences between its magnetic orders are in doubt.", "Spin–orbit coupling takes the ground state's density of states at the Fermi level from 0.69 to 0.87 per eV per atom. So large a change may come from a sharp peak, and is then unreliable."]}, "run_times": {"this_property": ["HSE06 single point with band energies (12 atoms, 4×4×4 k-mesh, bands at 8 k-points, spin-polarised): 35 min on 16 vCPUs (AMD EPYC).", "PBEsol+U single point, 3 runs (12 atoms, 12 k-points, spin-polarised): 24 s to 4.0 min each on 4 vCPUs, summing to 4.8 min.", "PBEsol+U search for the lowest filling of the orbitals (12 atoms, 12 k-points, spin-polarised, light settings): 4.7 min on 4 vCPUs (Intel Xeon).", "HSE06 single point with band energies, with its SCF unconverged, 6 runs (12 atoms, 4×4×4 k-mesh, bands at 8 k-points, spin-polarised): 78 s to 3.6 min each on 32 vCPUs, summing to 17 min.", "Together these used 19 vCPU-hours."]}}